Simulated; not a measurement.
{"formula": "Ti5Si2P2", "space_group": "Cmce", "property": "surface energy and work function", "of": {"face": "(0 0 1)", "termination": "2 Ti, with Si at 0.24 Å beneath it as cut"}, "method": {"name": "r²SCAN on a slab", "program": "dft", "known_error": "In our r²SCAN tests, work functions were 0.2 eV too low on average and up to 0.7 (37 faces of 16 crystals), and five elements' mean surface energies within 21% of measurement; compounds' are untested."}, "notes": ["The surface stress is rough: in our test on one face of a metal, it went from 0.8 to 1.9 N/m with the mesh and the thickness.", "The cut breaks 34.0 Ti–Ti (2.98 to 3.49 Å), 14.6 Ti–Si (2.58 to 2.59 Å) and 9.7 Ti–P (2.57 Å) bonds per nm², for the two new faces together.", "The slab is bare and stoichiometric. A learned potential (PET-OMat) chose its cut and starting positions, from which r²SCAN relaxed it. A reconstruction may have been missed, and no other thickness was tried."], "values": {"surface_energy_J_per_m2": 1.99, "work_function_eV": 3.4, "tensile_surface_stress_averaged_over_directions_N_per_m": 0.4, "outer_atoms_move_out_from_slab_middle_A": {"Ti": -0.26}}, "structure": {"cell": {"a": 12.469, "b": 6.605, "c": 6.531}, "sites": [["Ti", "4a", 0, 0, 0], ["Ti", "16g", 0.1393, 0.165, 0.3359], ["Si", "8f", 0, 0.1291, 0.6277], ["P", "8d", 0.201, 0, 0]], "relaxed_in": "r²SCAN", "starting_structure": "a guess, made by putting other elements into another crystal's structure, and relaxing or resizing it with learned potentials", "slab": {"atoms": 36, "thickness_A": 13.1, "surface_cell": {"a": 6.6, "b": 7.06, "gamma": 62.1}}}, "ground_state": {"method": "r²SCAN", "program": "dft", "energy_above_hull_meV_per_atom": 0, "magnetic_order": "none"}, "run_times": {"this_property": ["The learned potential PET-OMat, first guess at the structure, which DFT may not use (18 atoms): 12 s on 4 vCPUs (AMD EPYC).", "The learned potential PET-OMat, screening and relaxations of candidate slabs, 3 runs (at most 112 atoms): from 62 s (1 face) to 8.5 min (14 faces) on 16 vCPUs (AMD EPYC), summing to 11 min.", "r²SCAN relaxation in a fixed cell, 5 runs (cell with vacuum): from 45 s (36 atoms, 36 k-points, 5 steps) to 4.5 min (72 atoms, 18 k-points, 7 steps) on 16 vCPUs (Intel Xeon), summing to 10 min.", "r²SCAN single point, 10 runs: from 35 s (18 atoms, 810 k-points) to 4.9 min (72 atoms, 40 k-points, cell with vacuum) on 16 vCPUs (Intel Xeon), summing to 15 min.", "Together these used 9.8 vCPU-hours.", "These runs were for 5 cuts of its faces together."]}}